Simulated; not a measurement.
{"formula": "Ba5ScTi4O15", "space_group": "Cm", "property": "vacancy", "of": {"defect": "O vacancy", "site": ["O", "2a", 0.5019, 0, 0.9766], "charge": 0}, "method": {"name": "r²SCAN supercell, relaxed in a fixed cell", "program": "dft", "known_error": "In 25 pure metals the vacancy's energy was 0.3 eV from the measured one on average and up to 1.1 eV off, and O's in twelve oxides 0.8 eV and up to 1.9; no alloy or metallic compound was checked, and of magnetic compounds only two oxides, whose O vacancies were 0.3 and 0.9 eV too high."}, "notes": ["It is in a ferromagnetic supercell of 100 atoms that repeats every 10.0 Å.", "An element's sites are numbered in the order in which the structure lists them.", "The remaining notes are on the crystal's structure and ground state.", "Without a U, r²SCAN can turn an insulating oxide or halide with moments into a metal.", "r²SCAN can give a metal moments that are too large, or that the real one lacks, and can choose the wrong order."], "caution": "The crystal's structure or ground state is in some doubt; see the notes after the results.", "structure": {"cell": {"a": 28.429, "b": 5.679, "c": 4.127, "beta": 90.08}, "sites": [["Ba", "2a", 0, 0, 0], ["Ba", "2a", 0.1991, 0, 0.9861], ["Ba", "2a", 0.3995, 0, 0.9973], ["Ba", "2a", 0.6, 0, 0.9905], ["Ba", "2a", 0.7991, 0, 0.9869], ["Sc", "2a", 0.8995, 0, 0.4964], ["Ti", "2a", 0.0992, 0, 0.4639], ["Ti", "2a", 0.2998, 0, 0.4665], ["Ti", "2a", 0.4992, 0, 0.5278], ["Ti", "2a", 0.7, 0, 0.4657], ["O", "2a", 0.1003, 0, 0.021], ["O", "2a", 0.297, 0, 0.0204], ["O", "2a", 0.5019, 0, 0.9766], ["O", "2a", 0.6989, 0, 0.024], ["O", "2a", 0.8996, 0, 0.9967], ["O", "4b", 0.0519, 0.247, 0.4976], ["O", "4b", 0.1495, 0.2501, 0.5064], ["O", "4b", 0.2473, 0.253, 0.507], ["O", "4b", 0.3457, 0.2389, 0.5023], ["O", "4b", 0.4534, 0.239, 0.4924]], "relaxed_in": "r²SCAN", "starting_structure": "a guess, made by putting other elements into another crystal's structure, and relaxing or resizing it with learned potentials"}, "values": {"formation_energy_with_its_atom_put_in_its_element_eV": -0.39, "the_same_with_no_atom_moved_eV": 2.81, "element_as": "O₂ molecules", "change_of_net_moment_muB": -1.2}, "ground_state": {"method": "r²SCAN", "program": "dft", "energy_above_hull_meV_per_atom": 19, "magnetic_order": "ferromagnetic", "kind_of_order_is_decided_in_this_method": false}, "notes_on_the_results": {"notes": ["Of the sites that DFT relaxed, the cheapest is O3. Since its energy is below zero, the perfect crystal would give up some O to the element.", "Relaxing moves the nearest atom, Ti, by 0.41 Å outwards. The only distance that shortens by 0.4 Å or more, to under 3.6 Å, is O–Ti, from 2.28 to 1.80 Å.", "A learned potential (PET-OMat) gave DFT its first guesses, and found no other low minimum by pushing the atoms around this vacancy. From the undistorted crystal, DFT reached the same energy. Also relaxed: O2, 0.08 eV higher (its largest move is Ti's 0.44 Å and its shortest new contact is O–Ti at 1.80 Å); O1, 0.14 eV higher (its largest move is Ti's 0.43 Å and its shortest new contact is O–Ti at 1.80 Å); O4, 0.20 eV higher (its largest move is Ti's 0.44 Å and its shortest new contact is O–Ti at 1.80 Å); O6, 0.29 eV higher; O7, 0.31 eV higher; O8, 0.31 eV higher; O9, 0.38 eV higher; O10, 0.38 eV higher; O5, 0.63 eV higher. Part of that comparison is only on the relaxation's coarser k-points.", "The remaining notes are on the crystal's structure and ground state.", "The magnetic order is undecided, since the lowest states are too close to rank with confidence.", "The ground state's Fermi level lies about 0.4 eV below a gap of about 2.5 eV, with 1 hole between them for every 25 atoms. A functional without exact exchange, or a high symmetry, can spread out a carrier that the real crystal traps."]}, "run_times": {"this_property": ["The learned potential PET-OMat, relaxations of a supercell with a vacancy (99 atoms, 10 defect positions): 1.7 min on 16 vCPUs (AMD EPYC).", "r²SCAN relaxation in a fixed cell, 21 runs (18 k-points, spin-polarised): from 3.3 min to 18 min (both of those: 99 atoms, 5 steps) on 16 vCPUs, summing to 2.0 h.", "r²SCAN single point, 15 runs (spin-polarised): from 39 s (25 atoms, 72 k-points) to 5.7 min (99 atoms, 18 k-points) on 16 vCPUs, summing to 49 min.", "r²SCAN single point, 3 runs (99 atoms, 120 k-points, spin-polarised): 7.8 to 8.2 min each on 32 vCPUs (AMD EPYC), summing to 24 min.", "Together these used 59 vCPU-hours.", "Its runs, timed or not, include those on the perfect crystal, but not any shared ones behind its element's energy."]}}